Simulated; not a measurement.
{"formula": "PbZrO3", "space_group": "Pm-3m", "property": "shifts of the vibrations at Γ with pressure", "method": {"name": "harmonic modes at Γ, from force constants by perturbation theory in r²SCAN, in cells with 2% less and more volume, with the shape and atoms relaxed", "program": "The DFT code, with our own scripts for the modes and their slopes", "known_error": "In our tests on 14 insulators without moments, half of 62 measured slopes, all under 10 cm⁻¹ per GPa, were met within 0.4, and nine in ten within 1.1."}, "notes": ["A Grüneisen parameter is −d ln ν/d ln V, and a slope is that times the frequency over the bulk modulus, both at zero pressure and 0 K.", "A line whose frequency is imaginary or zero is given no shift.", "In our tests, two codes' Grüneisen parameters differed by up to 0.15 for lines above 170 cm⁻¹, and mostly by up to 0.4 for those from 90 to 150, and none under 90 was compared. For a line near 90 cm⁻¹ that pressure softens fast, they were −5.9 and −4.4.", "Polar modes are taken at their transverse frequencies.", "A negative frequency is an imaginary one.", "The vibrations are calculated without spin–orbit coupling, which can shift them with such heavy atoms.", "The remaining notes are on the crystal's structure and ground state.", "The gap in r²SCAN is typically 20 to 30% too narrow, by our tests.", "With spin–orbit coupling a gap in r²SCAN is usually too narrow, so it needn't be nearer the real one than the gap without."], "caution": "Some of these results are doubtful; see the notes after them.", "values": {"highest_mode_slope_cm-1_per_GPa": null, "highest_mode_gruneisen_parameter": null, "least_gruneisen_parameter_of_modes_from_50_cm-1": null, "modes": [{"frequency_cm-1": -135, "symmetry": "T1u", "allowed_in": "infrared", "gruneisen_parameter": null, "slope_cm-1_per_GPa": null, "kinetic_energy_and_motion": "O 69%, Pb 27%"}, {"frequency_cm-1": 104, "symmetry": "T2u", "allowed_in": "neither Raman nor infrared", "gruneisen_parameter": null, "slope_cm-1_per_GPa": null, "kinetic_energy_and_motion": "O 100%"}, {"frequency_cm-1": 168, "symmetry": "T1u", "allowed_in": "infrared", "gruneisen_parameter": null, "slope_cm-1_per_GPa": null, "kinetic_energy_and_motion": "Zr 66%, O 21%"}, {"frequency_cm-1": 546, "symmetry": "T1u", "allowed_in": "infrared", "gruneisen_parameter": null, "slope_cm-1_per_GPa": null, "kinetic_energy_and_motion": "O 96%; stretches Zr–O"}], "bulk_modulus_GPa": 171}, "measured": ["Measured on PbZrO3 (Pbam): bulk modulus 102 GPa.", "Measured on PbZrO3 (orthorhombic (I), Pbam): bulk modulus 154 GPa (K0' fixed at 4, Birch-Murnaghan fit, X-ray diffraction)."], "structure": {"cell": {"a": 4.16}, "sites": [["Pb", "1a", 0, 0, 0], ["Zr", "1b", 0.5, 0.5, 0.5], ["O", "3c", 0, 0.5, 0.5]], "relaxed_in": "r²SCAN", "starting_structure": "a calculated one from the Materials Project"}, "ground_state": {"method": "r²SCAN", "program": "dft", "energy_above_hull_meV_per_atom": 92, "magnetic_order": "none"}, "notes_on_the_results": {"notes": ["An imaginary frequency means that in r²SCAN the crystal would distort along that vibration. Moving the atoms along the vibration at 135i cm⁻¹ would lower the space group to P4mm, R3m or Amm2, or further, depending on how its components are combined.", "No shift counts as a value, since the structure is unstable as calculated.", "Its harmonic spectrum, by frozen waves, has a mode of 181i cm⁻¹ at R, so the crystal may distort at 0 K, and all of this is for the undistorted structure.", "The remaining notes are on the crystal's structure and ground state.", "Another structure of this formula, a measured one (COD 2003071) in space group Pbam, lies 58 meV per atom below the crystal."]}, "run_times": {"this_property": ["r²SCAN relaxation in a fixed cell, 3 runs (5 atoms, 500 k-points, 1 step): 3 to 6 s each on 4 vCPUs (AMD EPYC), summing to 15 s.", "r²SCAN DFPT Γ-point phonons with their ground state, 3 runs (5 atoms, 256 k-points): 14 to 15 s each on 4 vCPUs (AMD EPYC), summing to 44 s.", "Together these used 3.9 vCPU-minutes."]}}